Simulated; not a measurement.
{"formula": "SrBi2Nb2O9", "space_group": "Cmc2_1", "property": "relaxed structure and ground state", "method": {"name": "LDA", "program": "dft", "in_general": "The crystal is relaxed with density functional theory in a plane-wave PAW code, using LDA, the local density approximation, with spin. DFT starts from a learned potential's guess (PET-MAD or PET-OMat) where that lies near the starting structure, and from the starting structure too where the guess goes far. A few collinear magnetic orders are tried wherever a moment survives, and the relaxation keeps the starting symmetry unless such an order lowers it. All this is at 0 K, for perfectly ordered crystals, without zero-point energy, spin–orbit coupling, a Hubbard U or long-range dispersion forces.", "caveats": ["Spin–orbit coupling, which is left out, may narrow this gap. In our tests on 266 insulators with bismuth, pooled over methods from PBE and r²SCAN to hybrids and G₀W₀, it took 0.45 eV off the gap in the median, and up to 1.7.", "Its PAW files were made for PBE, and in tests two programs' LDA formation energies typically differed by 0.01 eV per atom, and by 0.02 in oxides."]}, "structure": {"cell": {"a": 24.559, "b": 5.486, "c": 5.482}, "sites": [["Sr", "4a", 0, 0.2479, 0], ["Bi", "8b", 0.1995, 0.2218, 0.0551], ["Nb", "8b", 0.0842, 0.2511, 0.4887], ["O", "4a", 0, 0.3021, 0.462], ["O", "8b", 0.0673, 0.0234, 0.7413], ["O", "8b", 0.0862, 0.4631, 0.1852], ["O", "8b", 0.1582, 0.1793, 0.4624], ["O", "8b", 0.2485, 0.4883, 0.2769]], "relaxed_in": "LDA", "starting_structure": "a calculated one from the Materials Project", "before_relaxation": {"space_group": "Cmc2_1", "cell": {"a": 25.405, "b": 5.648, "c": 5.688}, "sites": [["Sr", "4a", 0, 0.2484, 0], ["Bi", "8b", 0.2003, 0.2138, 0.0822], ["Nb", "8b", 0.0827, 0.2513, 0.4919], ["O", "4a", 0, 0.3065, 0.4506], ["O", "8b", 0.0653, 0.0242, 0.7326], ["O", "8b", 0.0863, 0.471, 0.1856], ["O", "8b", 0.1551, 0.1689, 0.4544], ["O", "8b", 0.2493, 0.4784, 0.291]]}}, "values": {"volume_Å3_per_atom": 13.19, "density_g_per_cm3": 7.51, "formation_energy_eV_per_atom": -2.619, "band_gap_eV": 2.31, "least_direct_gap_eV": 2.31, "magnetic_order": "none"}, "notes_on_the_results": {"notes": ["Relaxed SrBi₂Nb₂O₉: space group Cmc2_1, 28 atoms in the primitive cell, 13.19 Å³ per atom, 7.51 g/cm³", "Neighbours: Sr has 10 O (8 at 2.48 to 2.63 and 2 at 2.96 to 3.02 Å) [2 more O at 3.16 Å]. Bi has 6 O at 2.18 to 2.51 Å. Nb has 6 O at 1.86 to 2.09 Å [NbO₆ octahedron, uneven bonds, angles 82 to 101°]. O1 has 2 Nb at 2.09 Å (163° apart) and 4 Sr (2 at 2.48 to 2.55 and 2 at 2.96 to 3.02 Å). O2 has 2 Nb at 1.91 and 2.07 Å (155° apart) and 2 Sr at 2.50 and 2.59 Å. O3 has 2 Nb at 1.90 and 2.03 Å (159° apart) and 1 Sr at 2.63 Å. O4 has 1 Nb at 1.86 Å and 2 Bi at 2.46 and 2.48 Å. O5 has 4 Bi at 2.18 to 2.51 Å. The shortest Sr–Nb distance is 3.39 Å, Bi–Bi 3.67 Å, Bi–Nb 3.70 Å, Sr–Sr 3.86 Å and Nb–Nb 3.87 Å.", "Formation energy: −2.619 eV per atom, from fcc Sr (space group Fm-3m), rhombohedral Bi (space group R-3m), bcc Nb (space group Im-3m) and O₂ molecules.", "Magnetism: no moments survive from a start with parallel spins.", "Band gap (LDA): 2.31 eV, direct, at the zone-boundary point k = (1, 0, 0). The conduction bands are as low at Γ, to within 0.01 eV. Spin–orbit coupling, which is left out, may narrow this gap. In our tests on 266 insulators with bismuth, pooled over methods from PBE and r²SCAN to hybrids and G₀W₀, it took 0.45 eV off the gap in the median, and up to 1.7. Here k is in the reciprocal axes of the conventional cell."]}, "run_times": {"this_calculation": ["The learned potential PET-MAD, first guess at the structure, which DFT may not use (28 atoms): 14 s on 4 vCPUs (AMD EPYC).", "LDA single point, 2 runs (28 atoms): 23 s (36 k-points, spin-polarised) and 28 s (100 k-points) on 4 vCPUs (AMD EPYC).", "LDA relaxation (28 atoms, 36 k-points, 8 steps): 35 s on 16 vCPUs (Intel Xeon).", "LDA single point with band energies (28 atoms, 36 k-points, bands at 47 k-points): 49 s on 16 vCPUs (Intel Xeon).", "LDA single point with band energies (28 atoms, 36 k-points, bands at 8 k-points): 14 s on 4 vCPUs (AMD EPYC).", "Together these used 28 vCPU-minutes."]}}